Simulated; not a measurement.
{"formula": "ErIrGa", "space_group": "Pnma", "property": "orbital make-up of the electronic states", "method": {"name": "r²SCAN, with Löwdin's projections of the states", "program": "our DFT code", "known_error": "In our tests on 61 crystals, our DFT code and VASP agreed within 0.05 eV on a centre and 1 point on a share nine times in ten, but another choice of orbitals often changes a share by 10 to 60% of itself, and typically moves a centre by 0.1 eV, or by 0.3 for an early metal's d and 0.7 for a metal's p."}, "notes": ["Our DFT code projects the states on free atoms' orbitals, made orthogonal by Löwdin's method, and our own script averages over energy, so counts and shares are approximate.", "A shell's centre is the mean energy of the middle 80% of its filled states, over all its element's atoms, and its marks are the means around their 10% and 90% points. Its count includes its share of the bonds, so a formally empty shell has one too.", "Energies are from the Fermi level, and states are counted down to −12 eV, or −17 for Er 5d, Ga 4s and Ga 4p. A shell may have gaps between its marks, so its centre is a mean and needn't be a level. Weight in a distant band can pull a mark far out, and the centre too.", "Densities of states are of both spins, and are converged to about 5%, except beside narrow peaks and in dips. Those at the Fermi level are averaged over about 0.1 eV, so beside a steep edge they take in its tail.", "The rest of the states lies in shells that aren't named, such as most elements' outer s, or in no orbital, as between the atoms. Most metals' empty p shells aren't projected on, so their neighbours' counts and shares take in part of that weight.", "The d shell of Er is wide enough to take in part of the neighbours' states, so its weight in the filled states and at the Fermi level can be too high.", "These states are calculated without spin–orbit coupling, which would split Ir 5d.", "The remaining notes are on the crystal's structure and ground state.", "Er is calculated as trivalent, with its 4f electrons held in the core, so their moment and levels are left out. Its PAW file is pslibrary's, regenerated with an added f projector that was set by agreement with VASP.", "The ground state's values with spin–orbit coupling are our DFT code's without it, plus the changes that VASP finds in r²SCAN, since our DFT code can't add it with our PAW files that hold 4f electrons in the core."], "structure": {"cell": {"a": 6.736, "b": 4.269, "c": 7.701}, "sites": [["Er", "4c", 0.0244, 0.25, 0.1867], ["Ir", "4c", 0.2683, 0.25, 0.887], ["Ga", "4c", 0.1544, 0.25, 0.5673]], "relaxed_in": "r²SCAN", "starting_structure": "a calculated one from the Materials Project"}, "values": {"filled_shells": {"Er 5d": {"electrons_per_atom": 2.1, "centre_eV": -2.86, "lower_mark_eV": -6.5, "upper_mark_eV": -0.4}, "Ir 5d": {"electrons_per_atom": 8.1, "centre_eV": -2.64, "lower_mark_eV": -4.2, "upper_mark_eV": -1.4}, "Ga 4s": {"electrons_per_atom": 1.1, "centre_eV": -7.02, "lower_mark_eV": -8.9, "upper_mark_eV": -2.4}, "Ga 4p": {"electrons_per_atom": 2.2, "centre_eV": -3.27, "lower_mark_eV": -6.1, "upper_mark_eV": -0.4}}, "states_at_the_fermi_level_per_eV_per_atom": 0.5, "mean_states_per_eV_per_atom_in_ranges_from_the_fermi_level": {"−1.5 to 0 eV": 0.47, "−0.3 to 0 eV": 0.56, "0 to 0.3 eV": 0.47, "0 to 1.5 eV": 0.48}, "shares_at_the_fermi_level_percent": {"Er 5d": 34, "Ga 4p": 30, "Ir 5d": 25, "Ga 4s": 3, "the rest": 8}, "states_at_the_fermi_level_per_eV_per_atom_of_its_element": {"Er 5d": 0.5, "Ir 5d": 0.38, "Ga 4s": 0.04, "Ga 4p": 0.45}}, "ground_state": {"method": "r²SCAN", "program": "our DFT code", "energy_above_hull_meV_per_atom": 0, "magnetic_order_without_4f_moments": "none"}, "notes_on_the_results": {"notes": ["Within 1.5 eV of the Fermi level the density of states, per eV and atom and averaged over about 0.1 eV, is highest (0.65) at +0.95 eV. Within 1.5 eV of the Fermi level it is lowest (0.30) at −0.90 eV."]}, "run_times": {"this_property": ["Our DFT code, r²SCAN single point with density of states (12 atoms, 240 k-points, 1,350-point k-mesh for the density of states): 40 s on 16 vCPUs (AMD EPYC)."]}}